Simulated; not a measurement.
{"formula": "Ba2TbInSe5", "space_group": "Cmc2_1", "property": "band gap under pressure", "method": {"name": "r²SCAN+rVV10, from cells of slightly less and more volume with the shape and atoms relaxed, at 0 K", "program": "our DFT code", "known_error": "In our tests of r²SCAN on nine mostly stiff crystals without moments, the gap's dE/d ln V was on average 1.0 eV from the measured one and its dE/dP 7 meV per GPa, though a soft crystal's error per GPa can be many times that; none of those tests used our PAW files with 4f in the core."}, "notes": ["With 4f held in the core, the band edges are those of the other electrons, and the real crystal may have a 4f level between them.", "The remaining notes are on the crystal's structure and ground state.", "Tb is calculated as trivalent, with its 4f electrons held in the core, so their moment and levels are left out. Its PAW file is pslibrary's, regenerated with an added f projector that was set by agreement with VASP.", "The gap in r²SCAN+rVV10 is typically 20 to 30% too narrow, by our tests."], "caution": "Some of these results are doubtful; see the notes after them.", "values": {"gap_slope_with_pressure_meV_per_GPa": -16.7, "gap_slope_with_log_volume_eV": 0.67, "least_direct_gap_slope_with_log_volume_eV": 0.67, "hydrostatic_bulk_modulus_GPa": 39.9}, "structure": {"cell": {"a": 4.272, "b": 18.821, "c": 13.315}, "sites": [["Ba", "4a", 0, 0.1171, 0], ["Ba", "4a", 0, 0.1323, 0.3682], ["Tb", "4a", 0, 0.2109, 0.6644], ["In", "4a", 0, 0.4481, 0.2446], ["Se", "4a", 0, 0.0497, 0.6312], ["Se", "4a", 0, 0.291, 0.0239], ["Se", "4a", 0, 0.313, 0.3135], ["Se", "4a", 0, 0.357, 0.6815], ["Se", "4a", 0, 0.4949, 0.9162]], "relaxed_in": "r²SCAN+rVV10", "starting_structure": "a calculated one from the Open Quantum Materials Database"}, "ground_state": {"method": "r²SCAN+rVV10", "program": "our DFT code", "energy_above_hull_meV_per_atom": 0, "band_gap_eV": 1.57, "magnetic_order_without_4f_moments": "none"}, "notes_on_the_results": {"notes": ["With 2% less and more volume (steps of 0.02 in ln V), and the shape and atoms relaxed, the pressure changes by +0.83 and −0.76 GPa, which is a bulk modulus of 39.9 GPa. Each 1% of volume changes a by 0.20%, b by 0.47% and c by 0.33%.", "The r²SCAN+rVV10 gap changes by −12 meV when squeezed and by +14 meV when stretched, so dE/d ln V is 0.67 eV and dE/dP is −16.7 meV per GPa.", "The gap stays direct, so the least direct gap has nearly the same slope.", "A slope of under 1 eV in the volume is within the method's error, so even its sign is unsure."]}, "run_times": {"this_property": ["Our DFT code, r²SCAN+rVV10 relaxation in a fixed cell, 6 runs (18 atoms, 80 k-points): from 43 s (3 steps) to 88 s (6 steps) on 16 vCPUs (AMD EPYC), summing to 6.4 min.", "Our DFT code, r²SCAN+rVV10 single point with band energies, 3 runs (18 atoms, 20 k-points, bands at 21 k-points): 10 to 12 s each on 16 vCPUs (AMD EPYC), summing to 33 s.", "Together these used 1.8 vCPU-hours."]}}